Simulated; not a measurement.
{"reaction": "GaCl2(dmae) → GaCl2 + dmae", "what": "Loss of dmae from dichloro(2-dimethylaminoethoxo)gallium as a radical, in the gas", "ligands": {"dmae": "2-dimethylaminoethoxo"}, "about": "Each species is calculated as one uncharged molecule in vacuum, in its lowest form found, whatever its form in a real solid, liquid or vapour. Molecules are chosen to fill series, and some have never been made.", "series": ["Loss of dmae from MCl2(dmae) as a radical, in the gas", "Loss of X from GaCl2X as a radical, in the gas", "Loss of dmae from Ga(dmae)Z2 as a radical, in the gas"], "method": {"program": "The DFT code, in Gaussian basis sets, with all electrons and scalar relativity (X2C).", "structures": "Shapes, conformers and spins were searched with the learned potential OrbMol-v2. The lowest few of each spin were then relaxed in PBE0-D3(BJ), which also gave the harmonic vibrations. That used x2c-TZVPPall on C and H, and the energies' basis on other atoms.", "energies": "Single points on those structures, each with a search for lower electronic states, in x2c-TZVPPall (quadruple zeta from K on) with added diffuse functions, and with no counterpoise correction. Open shells are unrestricted, and so is a singlet where that lowers it. Each species has the spin that is lowest in ωB97M-V, which is the main method. ωB97M(2) is a double hybrid.", "CCSD(T)": "On restricted Hartree–Fock orbitals, in x2c-TZVPPall, plus MP2's change on going to x2c-QZVPPall with added diffuse functions. Hf to Hg instead have cc-pwCVTZ-PP and cc-pwCVQZ-PP, with core potentials. The valence is correlated, with any shells just under it, and the rest is frozen. It isn't extrapolated to a complete basis.", "thermal_terms": "An ideal gas at 1 bar, of rigid rotors with PBE0-D3(BJ)'s unscaled harmonic vibrations. The entropy of modes under about 100 cm⁻¹ is damped by Grimme's formula. Only one conformer counts, so entropies and free energies of floppy molecules are rough. All the methods share these terms, and the spin–orbit shift.", "charges_and_bond_orders": "Intrinsic charges and spin populations come from the DFT code's own form of intrinsic atomic orbitals, and bond orders are Wiberg–Mayer indices in similar orbitals.", "spin_orbit_coupling": "Only degenerate radicals' first-order lowering is counted, from their PBE0 orbitals, or for a free atom from the DFT code's built-in PBE atom."}, "check_against_measurements": "This reaction counts as unchecked, as the check had too few cases like it. On 36 measured main-group bond enthalpies (nearly all to H, halogens or alkyls, and none of them to Ga or In), ωB97M-V is off by a mean of 10 kJ/mol (3.1%), and passes the marks that were set beforehand.", "check_of_the_search": "Of 139 random reactions that were searched again, with 2.5 times the effort and other random starts, 0 of 263 species and 2 of 32 saddles came out over 4 kJ/mol lower. The largest fall in a barrier was 41 kJ/mol (13%). The reaction enthalpies moved by a mean of 0.1 kJ/mol (0.04%). That leaves out 1 whose repeat hadn't ended.", "doubts": ["Some of these results are doubtful; see the notes after them."], "products_less_reactants": {"enthalpy_at_298_K_kJ_per_mol": {"ωB97M-V": 464.3, "PBE0-D3(BJ)": 436.2, "r²SCAN-D4": 421.8, "ωB97M(2)": 481.1, "CCSD(T)": 493.2}, "agreement": "The 5 values agree on its sign. They span 71 kJ/mol, or 15% of ωB97M-V's.", "its_parts_kJ_per_mol": {"ωB97M-V electronic energy": 479.1, "spin–orbit shift": 0.0, "PBE0-D3(BJ) zero-point energy": -17.2, "heating to 298 K": 2.5}, "PBE0-D3(BJ)_entropy_at_298_K_J_per_mol_K": 212, "ωB97M-V_Gibbs_energy_at_1_bar_kJ_per_mol": {"298 K": 401, "500 K": 358, "700 K": 315}, "D3(BJ)_dispersion's_part_of_PBE0's_value_kJ_per_mol": 20.2}, "the_broken_bond_in_PBE0-D3(BJ)": {"ligand": "dmae", "binds": "by 2 of its 2 possible donor atoms", "distances_Å": {"Ga–O": 1.81, "Ga–N": 2.077}, "sum_of_those_bonds'_orders": 1.13, "ligand's_intrinsic_charge_e": -0.17, "ligand's_Bader_charge_e": -0.5, "electronic_energy_to_part_the_unrelaxed_fragments_kJ_per_mol": 488, "their_relaxation_afterwards_kJ_per_mol": {"the rest": -1, "the ligand": -37}}, "ceilings_on_the_rate": {"method": "A rough ceiling, as no path was searched: the equilibrium constant, times the rate at which the two products would rejoin if every collision of hard spheres 5 Å across did so, and at most kT/h. A barrier to rejoining, a change of spin or the need to line up makes the real rate lower, perhaps by powers of ten. It's the forward rate alone, in the high-pressure limit, so a small molecule at a reactor's pressure can be far slower, and a surface far faster. The rates aren't checked against measurements, and an error of 10 kJ/mol changes one 8-fold at 300 °C. The methods share their entropies, whose error can be tenfold too, and isn't in the spread.", "200 °C": {"log10_of_the_rate_per_s": {"ωB97M-V": -30.4, "PBE0-D3(BJ)": -27.3, "r²SCAN-D4": -25.7, "ωB97M(2)": -32.2, "CCSD(T)": -33.6}, "spread_across_methods_in_powers_of_ten": 7.9, "in_ωB97M-V": {"set_by": "the products' parting", "ΔH_kJ_per_mol": 463, "log10_of_the_prefactor_of_exp(−ΔH/RT)_per_s": 20.7}}, "300 °C": {"log10_of_the_rate_per_s": {"ωB97M-V": -21.5, "PBE0-D3(BJ)": -18.9, "r²SCAN-D4": -17.6, "ωB97M(2)": -23.0, "CCSD(T)": -24.1}, "spread_across_methods_in_powers_of_ten": 6.5, "in_ωB97M-V": {"set_by": "the products' parting", "ΔH_kJ_per_mol": 462, "log10_of_the_prefactor_of_exp(−ΔH/RT)_per_s": 20.6}}, "400 °C": {"log10_of_the_rate_per_s": {"ωB97M-V": -15.2, "PBE0-D3(BJ)": -13.0, "r²SCAN-D4": -11.9, "ωB97M(2)": -16.5, "CCSD(T)": -17.5}, "spread_across_methods_in_powers_of_ten": 5.5, "in_ωB97M-V": {"set_by": "the products' parting", "ΔH_kJ_per_mol": 461, "log10_of_the_prefactor_of_exp(−ΔH/RT)_per_s": 20.6}}}, "species": [{"species": "GaCl2(dmae)", "name": "dichloro(2-dimethylaminoethoxo)gallium", "formula": "C4H10Cl2GaNO", "spin": "singlet", "starts_relaxed": {"by the learned potential": 24, "by DFT, until clearly higher": 1}, "in_PBE0-D3(BJ)": {"bonds_to_the_centre": [{"ligand": "Cl", "count": 2, "distances_Å": {"Ga–Cl": 2.154}, "bond_order": 0.88, "relaxed_force_constant_N_per_m": 213, "ligand's_intrinsic_charge_e": -0.37}, {"ligand": "dmae", "count": 1, "binds": "by 2 of its 2 possible donor atoms", "distances_Å": {"Ga–O": 1.81, "Ga–N": 2.077}, "sum_of_those_bonds'_orders": 1.13, "ligand's_intrinsic_charge_e": -0.17}], "angles_degrees": {"Cl–Ga–Cl": [115], "Cl–Ga–N": [106, 108], "Cl–Ga–O": [116, 119], "N–Ga–O": [89]}, "centre's_charge_e": {"intrinsic": 0.9, "Bader": 1.74}, "dipole_moment_D": 6.81, "highest_filled_level_eV": -7.64, "orbital_gap_eV": 7.1, "zero_point_energy_kJ_per_mol": 390.9, "entropy_at_298_K_J_per_mol_K": 445, "strongest_harmonic_infrared_bands_[cm⁻¹,km/mol]": [[417, 84], [1144, 127], [2984, 70], [3043, 60], [3048, 72]], "atoms_Å": "Ga 0.000 0.000 0.000; Cl 0.231 0.837 -1.972; Cl -1.182 1.182 1.346; O -0.128 -1.803 0.088; C 1.049 -2.412 0.519; C 2.250 -1.495 0.315; N 1.917 -0.134 0.788; C 1.869 -0.075 2.255; C 2.861 0.860 0.273; H 1.227 -3.332 -0.049; H 0.972 -2.705 1.577; H 2.464 -1.413 -0.753; H 3.145 -1.865 0.826; H 2.855 -0.308 2.669; H 1.566 0.923 2.564; H 1.139 -0.785 2.635; H 2.857 0.837 -0.815; H 3.870 0.655 0.645; H 2.554 1.852 0.602"}}, {"species": "GaCl2", "name": "gallium dichloride", "formula": "Cl2Ga", "spin": "doublet", "⟨S²⟩_in_ωB97M-V": 0.754, "starts_relaxed": {"by the learned potential": 8, "by DFT, until clearly higher": 3}, "in_PBE0-D3(BJ)": {"bonds_to_the_centre": [{"ligand": "Cl", "count": 2, "distances_Å": {"Ga–Cl": 2.154}, "bond_order": 1.04, "relaxed_force_constant_N_per_m": 208, "ligand's_intrinsic_charge_e": -0.29}], "angles_degrees": {"Cl–Ga–Cl": [119]}, "centre's_charge_e": {"intrinsic": 0.58, "Bader": 1.1}, "centre's_intrinsic_spin_population": 0.69, "dipole_moment_D": 1.74, "highest_filled_level_eV": -7.15, "orbital_gap_eV": 2.98, "zero_point_energy_kJ_per_mol": 5.3, "entropy_at_298_K_J_per_mol_K": 302, "strongest_harmonic_infrared_bands_[cm⁻¹,km/mol]": [[113, 4], [363, 22], [412, 102]], "atoms_Å": "Ga 0.000 0.000 0.000; Cl -2.016 -0.518 0.554; Cl 1.107 -1.304 -1.309"}}, {"species": "dmae", "name": "2-dimethylaminoethoxyl radical", "formula": "C4H10NO", "smiles": "CN(C)CC[O]", "spin": "doublet", "⟨S²⟩_in_ωB97M-V": 0.758}], "notes_on_the_results": {"doubts": ["ωB97M-V's reaction energy is 29 kJ/mol below CCSD(T)'s 508 (both electronic), so the main value is unsure."]}, "run_times": ["search over shapes, conformers and spins, with the learned potential OrbMol-v2, 3 runs (3 to 19 atoms): 12 to 68 s each on 4 vCPUs (AMD EPYC).", "PBE0-D3(BJ) relaxations and vibrations, in the DFT code (19 atoms): 281 s on 8 vCPUs (AMD EPYC).", "single points in four functionals, with PBE0's charges and bond orders, in the DFT code (19 atoms): 175 s on 8 vCPUs (AMD EPYC).", "PBE0-D3(BJ) relaxations and vibrations, in the DFT code, 2 runs (3 to 16 atoms): 71 to 90 s each on 4 vCPUs (AMD EPYC).", "single points in four functionals, with PBE0's charges and bond orders, in the DFT code, 2 runs (3 to 16 atoms): 21 to 119 s each on 4 vCPUs (AMD EPYC).", "CCSD(T) in a triple-zeta basis, and MP2 in a quadruple-zeta one, in the DFT code (19 atoms): 362 s on 32 vCPUs (AMD EPYC).", "CCSD(T) in a triple-zeta basis, and MP2 in a quadruple-zeta one, in the DFT code (3 atoms): 15 s on 4 vCPUs (AMD EPYC).", "CCSD(T) in a triple-zeta basis, and MP2 in a quadruple-zeta one, in the DFT code (16 atoms): 837 s on 16 vCPUs (AMD EPYC).", "PBE0-D3(BJ) single points of the two unrelaxed fragments, in the DFT code (16 atoms): 14 s on 8 vCPUs (AMD EPYC)."]}